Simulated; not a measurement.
{"formula": "InCrF3", "space_group": "C2/m", "property": "effective masses", "method": {"name": "r²SCAN+U+rVV10 without spin–orbit coupling or phonons, as the bare bands' conductivity masses, averaged over each edge's carriers at 300 K", "program": "The DFT code and BoltzTraP2 26.3.1", "known_error": "We have no test on magnets, whose masses depend strongly on the functional and the U."}, "notes": ["A carrier's mass is the harmonic mean over directions.", "The distance to the next band is the least at one k-point, among the states within 0.1 eV of the edge.", "Spin–orbit coupling on its heavy atoms can change the masses markedly.", "The moments are held in their order, which a real crystal may have lost at 300 K. Another order, even of nearly the same energy, can halve or double a heavy mass.", "These masses can depend strongly on the U, and with the same U two codes differed by a quarter in one of our tests. Real carriers in such a crystal may hop as small polarons, which are left out.", "The remaining notes are on the crystal's structure and ground state.", "In our tests on five chlorides and bromides, the gap in r²SCAN with a U was up to 1.5 eV too narrow. We have tested no fluoride, whose gap may be several eV too narrow.", "r²SCAN+U+rVV10 can choose the wrong magnetic order, or give one to a crystal that really has none."], "caution": "The crystal's structure or ground state is in some doubt; see the notes after the results.", "values": {"electron_mass_mₑ": 0.3, "electron_masses_by_direction_mₑ": {"along b": 0.11, "at 14° from the normal to the bc plane": 2.6, "at 14° from c": 4.4}, "electron_density_of_states_mass_mₑ": 2.1, "effective_density_of_conduction_states_at_300_K_per_cm3": 7.8e+19, "distance_to_the_next_conduction_band_of_its_spin_eV": 0.03, "hole_mass_mₑ": 1.3, "hole_masses_by_direction_mₑ": {"along b": 0.52, "at 24° from the normal to the bc plane": 3.4, "at 14° from [10−1]": 28}, "hole_density_of_states_mass_mₑ": 4.3, "effective_density_of_valence_states_at_300_K_per_cm3": 2.2e+20, "distance_to_the_next_valence_band_of_its_spin_eV": 0.04}, "structure": {"cell": {"a": 15.619, "b": 3.161, "c": 7.509, "beta": 124.18}, "sites": [["In", "4i", 0.1348, 0, 0.3448], ["Cr", "4i", 0.3761, 0, 0.1806], ["F", "4i", 0.0578, 0, 0.8713], ["F", "4i", 0.2041, 0, 0.8146], ["F", "4i", 0.4264, 0, 0.5341]], "relaxed_in": "r²SCAN+U+rVV10 (U = 1 eV on Cr)", "starting_structure": "a calculated one from the Alexandria database"}, "ground_state": {"method": "r²SCAN+U+rVV10", "program": "dft", "energy_above_hull_meV_per_atom": 174, "magnetic_order": "antiferromagnetic"}, "notes_on_the_results": {"notes": ["The magnetic cell is twice as large as the crystal's primitive cell. That folds the bands, so the next band can be the same one, brought from another wavevector.", "The remaining notes are on the crystal's structure and ground state.", "The crystal's relaxation moved far from the starting structure."]}, "run_times": {"this_property": ["r²SCAN+U+rVV10 single point with band energies, 7 runs (20 atoms, 144 k-points, spin-polarised): from 15 s (bands at 1 k-point) to 62 s (bands at 320 k-points) on 16 vCPUs (AMD EPYC), summing to 4.6 min.", "BoltzTraP2, band interpolation and Boltzmann transport (20 atoms, 12 bands, 730 irreducible k-points): 30 s on 4 vCPUs (Intel Xeon).", "Together these used 76 vCPU-minutes."]}}